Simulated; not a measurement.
{"formula": "Cu4O(AsO4)2", "space_group": "P-1", "property": "a calculation that gave no result", "of": {"calculation": "magnetocrystalline anisotropy", "settings": {"functional": "r2SCAN", "self-consistent": false}}, "method": {"name": "magnetocrystalline anisotropy, for the crystal as relaxed in r²SCAN+U (U = 3 eV on Cu)", "program": "dft"}, "notes": ["The remaining notes are on the crystal's structure and ground state.", "In our tests on ten oxides and oxychlorides of divalent Cu, the gap in r²SCAN with a U missed measured ones by 0.4 eV on average, and was from 1.0 too narrow to 0.4 too wide.", "r²SCAN+U can choose the wrong magnetic order, or give one to a crystal that really has none."], "structure": {"cell": {"a": 6.397, "b": 7.685, "c": 8.272, "alpha": 98.87, "beta": 112.4, "gamma": 98.2}, "sites": [["Cu", "2i", 0.0866, 0.3644, 0.2339], ["Cu", "2i", 0.1425, 0.878, 0.5843], ["Cu", "2i", 0.349, 0.8369, 0.0529], ["Cu", "2i", 0.3904, 0.6176, 0.7617], ["As", "2i", 0.1259, 0.2348, 0.8497], ["As", "2i", 0.5012, 0.7128, 0.4149], ["O", "2i", 0.0075, 0.9288, 0.3441], ["O", "2i", 0.0342, 0.7703, 0.0283], ["O", "2i", 0.1621, 0.4414, 0.8094], ["O", "2i", 0.2013, 0.7791, 0.7926], ["O", "2i", 0.2279, 0.3062, 0.4688], ["O", "2i", 0.3412, 0.7192, 0.5372], ["O", "2i", 0.3743, 0.1856, 0.9874], ["O", "2i", 0.3736, 0.5133, 0.2501], ["O", "2i", 0.498, 0.1152, 0.6884]], "relaxed_in": "r²SCAN+U (U = 3 eV on Cu)", "starting_structure": "a measured one from the Crystallography Open Database"}, "ground_state": {"method": "r²SCAN+U", "program": "dft", "energy_above_hull_meV_per_atom": 10, "magnetic_order": "antiferromagnetic"}, "notes_on_the_results": {"notes": ["The anisotropy is not settled, since second variation couldn't be solved, and self-consistent runs alone aren't made for an order of so low a symmetry. The finest k-mesh has 18 points, with a smearing of 0.05 eV."]}, "run_times": {"this_calculation": ["r²SCAN single point with force-theorem magnetic anisotropy, stopped by an error (60 atoms, 18 k-points, spin-polarised): 3.4 min on 16 vCPUs (AMD EPYC).", "r²SCAN single point (60 atoms, 18 k-points, spin-polarised): 67 s on 16 vCPUs (AMD EPYC).", "pymatgen, Ewald sums of magnetic dipoles: 1 s on 4 vCPUs (AMD EPYC).", "Together these used 72 vCPU-minutes."]}}